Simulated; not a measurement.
{"series": "On YF₃(010), a reagent hands one Cl to one Y atom, and leaves with one of the surface's halogen atoms", "what_changes": "the reagent", "about": "These values are gathered from the members' own records, and the series may have further members that aren't given here. A pair of members is compared in the methods that have both. The methods disagree on it if two put it in opposite orders, each by more than any stated margin, and it's otherwise too close to tell if one is within that margin. Signs are counted likewise. A percentage is null where the mean size is within the margin. Agreement between methods doesn't show that they're right.", "quantities": [{"quantity": "the barrier from the lowest earlier minimum on the surface to the saddle, in eV"}, {"quantity": "the largest rise on the whole way from the reactants to the products, any desorption included, in eV", "methods_and_checks": ["A model of a step in thermal atomic layer etching. Materials and reagents are varied systematically, so this pair needn't be a known or workable etch. A star marks what is bound to the surface. Each gas is the one written molecule, though some would condense or form dimers, as those of Al and Ga do strongly. Plane-wave PAW DFT on slabs in the DFT code, with no zero-point terms. A learned potential proposed the structures, r²SCAN+rVV10 converged them, and any other method is a single point on those. This sort missed our check against the temperatures at which chlorosilanes begin to exchange Cl for F on fluoride powders, which tests only an order. Over 14 cases, the path's highest point over the free reagent in r²SCAN+rVV10 put 16 of 22 like pairs (73%) in the measured order, where the mark was 75% and chance gives 50%. No other reagent or sort of surface was tested. Si(CH₃)₄, which doesn't react, lay above SiCl₄ on 5 of the 5 fluorides that have both values, where the mark was 5 of 6. No single step's measured barrier was found. RPBE has no dispersion term, so can put a state that dispersion binds, as it does a large adsorbed molecule, far too high. The methods' agreement is therefore also counted without it. A search with twice the effort and another seed led DFT to a highest saddle or a product over 0.1 eV lower in 8 of 28 repeated cases (by up to 1.19 eV), and to another sort of outcome in 3. On bare oxides alone, it found a lower one in 4 of 7. "], "members": [{"member": "AlCl(CH₃)₂", "note": "F* + AlCl(CH₃)₂ → Cl* + AlF(CH₃)₂. Al goes to a bridging F of the same Y atom. The Al–F bond is already made at the path's start, and its forming may have a barrier. In r²SCAN+rVV10 this path's own products lie 1.2 eV above the saddle.", "r²SCAN+rVV10": 1.99, "HSE06-D3(BJ)": 1.88, "rev-vdW-DF2": 1.62, "RPBE": 0.61, "ωB97M-V": 1.93}, {"member": "BCl₃", "note": "F* + BCl₃ → Cl* + BFCl₂. B goes to a bridging F of the same Y atom. The B–F bond forms before the path's start. Any barrier on the way into that adduct is unknown. In r²SCAN+rVV10 this path's own products lie 0.2 eV above the saddle. In r²SCAN+rVV10 it is the leaving molecule's desorption (with any later settling of the surface), after the exchange, from the most strongly bound state that a separate search found, into which no path was calculated. Along the path alone it's 0.49 eV. Its own record lists a doubt.", "r²SCAN+rVV10": 1.1, "HSE06-D3(BJ)": 1.02, "rev-vdW-DF2": 0.8, "RPBE": 0.52, "ωB97M-V": 1.1}, {"member": "HCl", "note": "F* + HCl → Cl* + HF. H goes to a bridging F of the same Y atom. In r²SCAN+rVV10 this path's own products lie 0.2 eV above the saddle. In r²SCAN+rVV10 it is the leaving molecule's desorption (with any later settling of the surface), after the exchange, from the most strongly bound state that a separate search found, into which no path was calculated. Along the path alone it's 0.64 eV. Its own record lists a doubt.", "r²SCAN+rVV10": 0.96, "HSE06-D3(BJ)": 0.81, "rev-vdW-DF2": 0.81, "RPBE": 0.38, "ωB97M-V": 0.86}, {"member": "SiCl₂(CH₃)₂", "note": "F* + SiCl₂(CH₃)₂ → Cl* + SiFCl(CH₃)₂. Si goes to a bridging F of the same Y atom. The Si–F bond is already made at the path's start, so its saddle is only a later part's, and an earlier one may lie higher. No path was converged up to one of its minima, so a higher saddle may lie there. Its own record lists a doubt.", "r²SCAN+rVV10": 0.76, "HSE06-D3(BJ)": 0.73, "rev-vdW-DF2": 0.62, "RPBE": 1.17, "ωB97M-V": 0.77}, {"member": "SiCl₄", "note": "F* + SiCl₄ → Cl* + SiFCl₃. Si goes to a bridging F of the same Y atom.", "r²SCAN+rVV10": 0.76, "HSE06-D3(BJ)": 0.72, "rev-vdW-DF2": 0.8, "RPBE": 1.4, "ωB97M-V": 0.79}, {"member": "SiHCl(CH₃)₂", "note": "F* + SiHCl(CH₃)₂ → Cl* + SiHF(CH₃)₂. Si goes to a bridging F of the same Y atom.", "r²SCAN+rVV10": 0.78, "HSE06-D3(BJ)": 0.77, "rev-vdW-DF2": 0.77, "RPBE": 1.36, "ωB97M-V": 0.8}, {"member": "TiCl₄", "note": "F* + TiCl₄ → Cl* + TiFCl₃. Ti goes to a bridging F of the same Y atom. The Ti–F bond is already made at the path's start, and its forming may have a barrier. In r²SCAN+rVV10 this path's own products lie 0.4 eV above the saddle. In r²SCAN+rVV10 it is the leaving molecule's desorption (with any later settling of the surface), after the exchange, from the most strongly bound state that a separate search found, into which no path was calculated. Along the path alone it's 0.97 eV. Its own record lists a doubt.", "r²SCAN+rVV10": 1.25, "HSE06-D3(BJ)": 1.23, "rev-vdW-DF2": 0.91, "RPBE": 0.77, "ωB97M-V": 1.22}], "agreement": {"margin": 0.03, "all methods but RPBE": {"on_each_member's_sign": {"agree": 7, "disagree": 0}, "on_each_pair's_order": {"agree": 14, "disagree": 0, "too_close_to_tell": 7}}, "all methods": {"on_each_member's_sign": {"agree": 7, "disagree": 0}, "on_each_pair's_order": {"agree": 4, "disagree": 14, "too_close_to_tell": 3}}, "HSE06-D3(BJ) against r²SCAN+rVV10": {"on_each_member's_sign": {"agree": 7, "disagree": 0}, "on_each_pair's_order": {"agree": 18, "disagree": 0, "too_close_to_tell": 3}, "mean_difference": -0.0629, "mean_absolute_difference_as_percent_of_the_mean_size": 5.8, "mean_absolute_difference_in_changes_between_members_as_percent_of_their_mean_size": 13.0}, "rev-vdW-DF2 against r²SCAN+rVV10": {"on_each_member's_sign": {"agree": 7, "disagree": 0}, "on_each_pair's_order": {"agree": 14, "disagree": 0, "too_close_to_tell": 7}, "mean_difference": -0.181, "mean_absolute_difference_as_percent_of_the_mean_size": 17.8, "mean_absolute_difference_in_changes_between_members_as_percent_of_their_mean_size": 41.1}, "ωB97M-V against r²SCAN+rVV10": {"on_each_member's_sign": {"agree": 7, "disagree": 0}, "on_each_pair's_order": {"agree": 18, "disagree": 0, "too_close_to_tell": 3}, "mean_difference": -0.0186, "mean_absolute_difference_as_percent_of_the_mean_size": 3.3, "mean_absolute_difference_in_changes_between_members_as_percent_of_their_mean_size": 11.8}, "RPBE against r²SCAN+rVV10": {"on_each_member's_sign": {"agree": 7, "disagree": 0}, "on_each_pair's_order": {"agree": 5, "disagree": 13, "too_close_to_tell": 3}, "mean_difference": -0.199, "mean_absolute_difference_as_percent_of_the_mean_size": 61.2, "mean_absolute_difference_in_changes_between_members_as_percent_of_their_mean_size": 187.8}}}, {"quantity": "the saddle's energy from the gas, in eV"}, {"quantity": "the adsorption energy, in eV", "methods_and_checks": ["A model of a step in thermal atomic layer etching. Materials and reagents are varied systematically, so this pair needn't be a known or workable etch. A star marks what is bound to the surface. Each gas is the one written molecule, though some would condense or form dimers, as those of Al and Ga do strongly. Plane-wave PAW DFT on slabs in the DFT code, with no zero-point terms. A learned potential proposed the structures, r²SCAN+rVV10 converged them, and any other method is a single point on those. This sort missed our check against the temperatures at which chlorosilanes begin to exchange Cl for F on fluoride powders, which tests only an order. Over 14 cases, the path's highest point over the free reagent in r²SCAN+rVV10 put 16 of 22 like pairs (73%) in the measured order, where the mark was 75% and chance gives 50%. No other reagent or sort of surface was tested. Si(CH₃)₄, which doesn't react, lay above SiCl₄ on 5 of the 5 fluorides that have both values, where the mark was 5 of 6. No single step's measured barrier was found. RPBE has no dispersion term, so can put a state that dispersion binds, as it does a large adsorbed molecule, far too high. The methods' agreement is therefore also counted without it. A search with twice the effort and another seed led DFT to a highest saddle or a product over 0.1 eV lower in 8 of 28 repeated cases (by up to 1.19 eV), and to another sort of outcome in 3. On bare oxides alone, it found a lower one in 4 of 7. "], "members": [{"member": "AlCl(CH₃)₂", "note": "F* + AlCl(CH₃)₂ → Cl* + AlF(CH₃)₂. The gas is bound as an adduct, by its Al to the surface's F.", "r²SCAN+rVV10": -1.6, "HSE06-D3(BJ)": -1.58, "rev-vdW-DF2": -1.3, "RPBE": -0.3, "ωB97M-V": -1.56}, {"member": "BCl₃", "note": "F* + BCl₃ → Cl* + BFCl₂. The gas is bound as an adduct, by its B to the surface's F. Its own record lists a doubt.", "r²SCAN+rVV10": -0.98, "HSE06-D3(BJ)": -0.98, "rev-vdW-DF2": -0.7, "RPBE": 0.32, "ωB97M-V": -1.01}, {"member": "HCl", "note": "F* + HCl → Cl* + HF. Its own record lists a doubt.", "r²SCAN+rVV10": -0.52, "HSE06-D3(BJ)": -0.47, "rev-vdW-DF2": -0.41, "RPBE": 0.05, "ωB97M-V": -0.44}, {"member": "SiCl₂(CH₃)₂", "note": "F* + SiCl₂(CH₃)₂ → Cl* + SiFCl(CH₃)₂. Its own record lists a doubt.", "r²SCAN+rVV10": -0.61, "HSE06-D3(BJ)": -0.64, "rev-vdW-DF2": -0.45, "RPBE": 0.38, "ωB97M-V": -0.62}, {"member": "SiCl₄", "note": "F* + SiCl₄ → Cl* + SiFCl₃.", "r²SCAN+rVV10": -0.54, "HSE06-D3(BJ)": -0.6, "rev-vdW-DF2": -0.39, "RPBE": 0.39, "ωB97M-V": -0.55}, {"member": "SiHCl(CH₃)₂", "note": "F* + SiHCl(CH₃)₂ → Cl* + SiHF(CH₃)₂.", "r²SCAN+rVV10": -0.62, "HSE06-D3(BJ)": -0.65, "rev-vdW-DF2": -0.48, "RPBE": 0.32, "ωB97M-V": -0.63}, {"member": "TiCl₄", "note": "F* + TiCl₄ → Cl* + TiFCl₃. The gas is bound as an adduct, by its Ti to the surface's F. Its own record lists a doubt.", "r²SCAN+rVV10": -1.07, "HSE06-D3(BJ)": -1.09, "rev-vdW-DF2": -0.73, "RPBE": 0.5, "ωB97M-V": -1.06}], "agreement": {"margin": 0.03, "all methods but RPBE": {"on_each_member's_sign": {"agree": 7, "disagree": 0}, "on_each_pair's_order": {"agree": 18, "disagree": 0, "too_close_to_tell": 3}}, "all methods": {"on_each_member's_sign": {"agree": 1, "disagree": 6}, "on_each_pair's_order": {"agree": 9, "disagree": 9, "too_close_to_tell": 3}}, "HSE06-D3(BJ) against r²SCAN+rVV10": {"on_each_member's_sign": {"agree": 7, "disagree": 0}, "on_each_pair's_order": {"agree": 19, "disagree": 0, "too_close_to_tell": 2}, "mean_difference": -0.01, "mean_absolute_difference_as_percent_of_the_mean_size": 3.5, "mean_absolute_difference_in_changes_between_members_as_percent_of_their_mean_size": 9.9}, "rev-vdW-DF2 against r²SCAN+rVV10": {"on_each_member's_sign": {"agree": 7, "disagree": 0}, "on_each_pair's_order": {"agree": 18, "disagree": 0, "too_close_to_tell": 3}, "mean_difference": 0.211, "mean_absolute_difference_as_percent_of_the_mean_size": 24.9, "mean_absolute_difference_in_changes_between_members_as_percent_of_their_mean_size": 24.4}, "ωB97M-V against r²SCAN+rVV10": {"on_each_member's_sign": {"agree": 7, "disagree": 0}, "on_each_pair's_order": {"agree": 19, "disagree": 0, "too_close_to_tell": 2}, "mean_difference": 0.01, "mean_absolute_difference_as_percent_of_the_mean_size": 3.2, "mean_absolute_difference_in_changes_between_members_as_percent_of_their_mean_size": 9.6}, "RPBE against r²SCAN+rVV10": {"on_each_member's_sign": {"agree": 1, "disagree": 6}, "on_each_pair's_order": {"agree": 9, "disagree": 8, "too_close_to_tell": 4}, "mean_difference": 1.09, "mean_absolute_difference_as_percent_of_the_mean_size": 127.9, "mean_absolute_difference_in_changes_between_members_as_percent_of_their_mean_size": 87.8}}}, {"quantity": "the reaction energy, in eV", "methods_and_checks": ["A model of a step in thermal atomic layer etching. Materials and reagents are varied systematically, so this pair needn't be a known or workable etch. A star marks what is bound to the surface. Each gas is the one written molecule, though some would condense or form dimers, as those of Al and Ga do strongly. Plane-wave PAW DFT on slabs in the DFT code, with no zero-point terms. A learned potential proposed the structures, r²SCAN+rVV10 converged them, and any other method is a single point on those. This sort missed our check against the temperatures at which chlorosilanes begin to exchange Cl for F on fluoride powders, which tests only an order. Over 14 cases, the path's highest point over the free reagent in r²SCAN+rVV10 put 16 of 22 like pairs (73%) in the measured order, where the mark was 75% and chance gives 50%. No other reagent or sort of surface was tested. Si(CH₃)₄, which doesn't react, lay above SiCl₄ on 5 of the 5 fluorides that have both values, where the mark was 5 of 6. No single step's measured barrier was found. RPBE has no dispersion term, so can put a state that dispersion binds, as it does a large adsorbed molecule, far too high. The methods' agreement is therefore also counted without it. A search with twice the effort and another seed led DFT to a highest saddle or a product over 0.1 eV lower in 8 of 28 repeated cases (by up to 1.19 eV), and to another sort of outcome in 3. On bare oxides alone, it found a lower one in 4 of 7. "], "members": [{"member": "AlCl(CH₃)₂", "note": "F* + AlCl(CH₃)₂ → Cl* + AlF(CH₃)₂.", "r²SCAN+rVV10": -0.1, "HSE06-D3(BJ)": -0.14, "rev-vdW-DF2": -0.08, "RPBE": 0.1, "ωB97M-V": -0.13}, {"member": "BCl₃", "note": "F* + BCl₃ → Cl* + BFCl₂. Its own record lists a doubt.", "r²SCAN+rVV10": -0.49, "HSE06-D3(BJ)": -0.54, "rev-vdW-DF2": -0.39, "RPBE": -0.24, "ωB97M-V": -0.53}, {"member": "HCl", "note": "F* + HCl → Cl* + HF. Its own record lists a doubt.", "r²SCAN+rVV10": 0.12, "HSE06-D3(BJ)": 0.0, "rev-vdW-DF2": 0.16, "RPBE": 0.31, "ωB97M-V": 0.08}, {"member": "SiCl₂(CH₃)₂", "note": "F* + SiCl₂(CH₃)₂ → Cl* + SiFCl(CH₃)₂. Its own record lists a doubt.", "r²SCAN+rVV10": -0.35, "HSE06-D3(BJ)": -0.37, "rev-vdW-DF2": -0.26, "RPBE": -0.1, "ωB97M-V": -0.37}, {"member": "SiCl₄", "note": "F* + SiCl₄ → Cl* + SiFCl₃.", "r²SCAN+rVV10": -0.42, "HSE06-D3(BJ)": -0.43, "rev-vdW-DF2": -0.32, "RPBE": -0.16, "ωB97M-V": -0.44}, {"member": "SiHCl(CH₃)₂", "note": "F* + SiHCl(CH₃)₂ → Cl* + SiHF(CH₃)₂.", "r²SCAN+rVV10": -0.27, "HSE06-D3(BJ)": -0.3, "rev-vdW-DF2": -0.2, "RPBE": -0.02, "ωB97M-V": -0.3}, {"member": "TiCl₄", "note": "F* + TiCl₄ → Cl* + TiFCl₃. Its own record lists a doubt.", "r²SCAN+rVV10": -0.09, "HSE06-D3(BJ)": -0.14, "rev-vdW-DF2": -0.04, "RPBE": 0.06, "ωB97M-V": -0.16}], "agreement": {"margin": 0.03, "all methods but RPBE": {"on_each_member's_sign": {"agree": 6, "disagree": 0, "too_close_to_tell": 1}, "on_each_pair's_order": {"agree": 20, "disagree": 0, "too_close_to_tell": 1}}, "all methods": {"on_each_member's_sign": {"agree": 3, "disagree": 2, "too_close_to_tell": 2}, "on_each_pair's_order": {"agree": 20, "disagree": 1}}, "HSE06-D3(BJ) against r²SCAN+rVV10": {"on_each_member's_sign": {"agree": 6, "disagree": 0, "too_close_to_tell": 1}, "on_each_pair's_order": {"agree": 20, "disagree": 0, "too_close_to_tell": 1}, "mean_difference": -0.0457, "mean_absolute_difference_as_percent_of_the_mean_size": 17.4, "mean_absolute_difference_in_changes_between_members_as_percent_of_their_mean_size": 15.0}, "rev-vdW-DF2 against r²SCAN+rVV10": {"on_each_member's_sign": {"agree": 7, "disagree": 0}, "on_each_pair's_order": {"agree": 20, "disagree": 0, "too_close_to_tell": 1}, "mean_difference": 0.0671, "mean_absolute_difference_as_percent_of_the_mean_size": 25.5, "mean_absolute_difference_in_changes_between_members_as_percent_of_their_mean_size": 14.6}, "ωB97M-V against r²SCAN+rVV10": {"on_each_member's_sign": {"agree": 7, "disagree": 0}, "on_each_pair's_order": {"agree": 20, "disagree": 0, "too_close_to_tell": 1}, "mean_difference": -0.0357, "mean_absolute_difference_as_percent_of_the_mean_size": 13.6, "mean_absolute_difference_in_changes_between_members_as_percent_of_their_mean_size": 7.3}, "RPBE against r²SCAN+rVV10": {"on_each_member's_sign": {"agree": 4, "disagree": 2, "too_close_to_tell": 1}, "on_each_pair's_order": {"agree": 20, "disagree": 0, "too_close_to_tell": 1}, "mean_difference": 0.221, "mean_absolute_difference_as_percent_of_the_mean_size": 84.2, "mean_absolute_difference_in_changes_between_members_as_percent_of_their_mean_size": 18.2}}}]}